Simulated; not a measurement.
{"material": "amorphous Ta₂Zr₂O₉ on InAlAs₂", "family": "amorphous insulators on silicon, germanium and other cubic channels", "design": {"channel": "InAlAs2", "host": "Ta", "guest": "Zr", "share": 0.5, "nitrogen": 0}, "what": "one periodic stack of amorphous Ta₂Zr₂O₉ and InAlAs₂(001), with two interfaces", "formula": "Al24In24Ta20Zr20As40O102", "method": "A stack is periodic, with two abrupt interfaces on InAlAs₂(001), and has no native oxide, interlayer, hydrogen or fixed charge. Both of the channel's faces end in Al and In. The insulator has just enough extra anions to take the electrons of the faces' cut bonds. The channel is an unstrained, ordered cell of eight atoms, and not a random alloy. The insulator was melted and quenched between the faces by the learned potential PET-MAD, with every mass set to 25 u, under restraints that keep the channel whole, its back bonds free of anions, the anions apart and the film unpolarised. Then r²SCAN relaxed it for up to about eight steps at one k-point, with the channel's inner planes held, and lined up the two sides by the potentials at their atoms. The insulator's edges are medians over 6 cells of the glass alone, which PET-MAD quenched and r²SCAN relaxed. They are from PBE0 with 1/ε∞ of exact exchange, in one snapshot of PET-MAD's zero-point and 300 K vibrations. The channel's edges are HSE06's at r²SCAN's lattice, with the valence edge raised as spin–orbit coupling raises r²SCAN's. The code is our DFT code, but for the channel's lattice and spin–orbit shift and the glass's ε∞, which are VASP's.", "check_against_measurements": {"summary": "This method failed its check, against internal photoemission from one group on 12 channels and photoemission from seven groups on silicon. Between channels, a change in the insulator's conduction edge over the channel's valence edge was 0.68 eV off (root mean square), where 0.5 was allowed and predicting no change gives 0.70. A change of insulator was 0.69 eV off for electrons, against 0.64, and 0.87 for holes, against 0.92. Without silica, both were about twice as far off as predicting no change. Against internal photoemission, the conduction edges of insulators other than silica lay 0.5 eV too low on silicon, on average, and 0.5 eV too high on germanium. Barriers for holes were 0.7 eV too high on average, and Al₂O₃'s and HfO₂'s on silicon 0.9 to 2.3 eV too high. Nine of the alloy channels weren't compared, SiGe among them. The channel's gap, which the barrier for electrons subtracts, is unchecked, as are the density, the permittivity and the bonds.", "properties": {}}, "caveats": ["The potential feels no long-range field, and it sets where the ions near the interface end up, and so the interface's dipole. Melting eight pairs again in r²SCAN moved their mean barriers by up to 0.7 eV, and the standard errors leave that out.", "A stack has a gap if r²SCAN gives it over 0.3 eV at its one k-point. The others are averaged in, and the mean is unsound if they are the majority.", "By our own rule, a cell is partly crystallised if its cations' strongest Bragg peak is over half a perfect crystal's. Glassy ones have 0.15 to 0.4 of it, and some lie between.", "The hybrid's gaps of these glasses can miss those of real films by about 2 eV either way. Silica's is 9.9 eV against a measured 8.9 (Afanas'ev and Stesmans, 2000)."], "this_stack": {"electron_barrier_ev": 0.994, "hole_barrier_ev": 3.196, "r2scan_gap_at_one_k_point_ev": 1.382}, "mean_of_all_stacks": {"electron_barrier_ev": 1.15, "hole_barrier_ev": 3.04, "percent_with_a_gap": 100.0}, "partly_crystallised": false, "strongest_bragg_peak_of_the_cations": 0.215, "mean_atom_of_the_channel_faces": {"bonds_to_insulator_anions": 2.375, "bonds_to_insulator_cations": 0.0, "bonds_along_the_face": 0.0, "share_with_under_four_bonds": 0.0}, "largest_force_left_ev_angstrom": 0.092, "quench_ps": 13.8, "structure_from_learned_potential": {"lattice_angstrom": [[11.771, 0.0, 0.0], [0.0, 11.771, 0.0], [0.0, 0.0, 30.888]], "sites_fractional": [["Al", 0.0272, 0.0133, 0.4822], ["In", 0.2402, 0.2503, 0.4799], ["Al", 0.9817, 0.5025, 0.482], ["In", 0.2189, 0.7021, 0.4849], ["Al", 0.5257, 0.0371, 0.4726], ["In", 0.7541, 0.2782, 0.4687], ["Al", 0.4788, 0.5862, 0.5071], ["In", 0.7234, 0.739, 0.4615], ["As", 0.1095, 0.3833, 0.4333], ["As", 0.3738, 0.1258, 0.4289], ["As", 0.1109, 0.8633, 0.4336], ["As", 0.3909, 0.6321, 0.4327], ["As", 0.5961, 0.3913, 0.4308], ["As", 0.8936, 0.1286, 0.4334], ["As", 0.6075, 0.8907, 0.4214], ["As", 0.8815, 0.6197, 0.4266], ["Al", 0.0029, 0.253, 0.383], ["In", 0.2442, 0.9908, 0.3833], ["Al", 0.9984, 0.7514, 0.3817], ["In", 0.2552, 0.502, 0.3842], ["Al", 0.4992, 0.2519, 0.383], ["In", 0.7603, 0.0094, 0.3807], ["Al", 0.4949, 0.7517, 0.3805], ["In", 0.7419, 0.4917, 0.3806], ["As", 0.1142, 0.125, 0.3335], ["As", 0.3858, 0.375, 0.3335], ["As", 0.1142, 0.625, 0.3335], ["As", 0.3858, 0.875, 0.3335], ["As", 0.6142, 0.125, 0.3335], ["As", 0.8858, 0.375, 0.3335], ["As", 0.6142, 0.625, 0.3335], ["As", 0.8858, 0.875, 0.3335], ["Al", 0.0, 0.0, 0.2858], ["In", 0.25, 0.25, 0.2858], ["Al", 0.0, 0.5, 0.2858], ["In", 0.25, 0.75, 0.2858], ["Al", 0.5, 0.0, 0.2858], ["In", 0.75, 0.25, 0.2858], ["Al", 0.5, 0.5, 0.2858], ["In", 0.75, 0.75, 0.2858], ["As", 0.1142, 0.375, 0.2382], ["As", 0.3858, 0.125, 0.2382], ["As", 0.1142, 0.875, 0.2382], ["As", 0.3858, 0.625, 0.2382], ["As", 0.6142, 0.375, 0.2382], ["As", 0.8858, 0.125, 0.2382], ["As", 0.6142, 0.875, 0.2382], ["As", 0.8858, 0.625, 0.2382], ["Al", 0.0, 0.25, 0.1905], ["In", 0.25, 0.0, 0.1905], ["Al", 0.0, 0.75, 0.1905], ["In", 0.25, 0.5, 0.1905], ["Al", 0.5, 0.25, 0.1905], ["In", 0.75, 0.0, 0.1905], ["Al", 0.5, 0.75, 0.1905], ["In", 0.75, 0.5, 0.1905], ["As", 0.1142, 0.125, 0.1429], ["As", 0.3858, 0.375, 0.1429], ["As", 0.1142, 0.625, 0.1429], ["As", 0.3858, 0.875, 0.1429], ["As", 0.6142, 0.125, 0.1429], ["As", 0.8858, 0.375, 0.1429], ["As", 0.6142, 0.625, 0.1429], ["As", 0.8858, 0.875, 0.1429], ["Al", 0.9933, 0.0041, 0.0941], ["In", 0.2515, 0.2482, 0.0936], ["Al", 0.9996, 0.4979, 0.0941], ["In", 0.254, 0.7435, 0.098], ["Al", 0.5053, 0.0018, 0.0953], ["In", 0.7519, 0.2469, 0.0918], ["Al", 0.4998, 0.4961, 0.0975], ["In", 0.7587, 0.7452, 0.0948], ["As", 0.1029, 0.364, 0.0491], ["As", 0.4008, 0.1315, 0.0455], ["As", 0.1211, 0.8752, 0.0534], ["As", 0.3757, 0.6064, 0.0517], ["As", 0.603, 0.3752, 0.047], ["As", 0.8778, 0.1175, 0.0404], ["As", 0.6155, 0.8663, 0.0496], ["As", 0.8914, 0.6257, 0.0422], ["Al", 0.0308, 0.2133, 0.991], ["In", 0.2985, 0.9556, 0.0138], ["Al", 0.0353, 0.747, 0.0005], ["In", 0.2327, 0.4893, 0.0019], ["Al", 0.4637, 0.2919, 0.9924], ["In", 0.7155, 0.9954, 0.9912], ["Al", 0.4997, 0.726, 0.0095], ["In", 0.7214, 0.5205, 0.003], ["O", 0.6482, 0.1324, 0.8908], ["Zr", 0.5674, 0.4871, 0.6111], ["Zr", 0.0951, 0.1794, 0.5672], ["O", 0.5538, 0.2299, 0.6683], ["O", 0.4516, 0.387, 0.7589], ["Zr", 0.6468, 0.3246, 0.906], ["Ta", 0.001, 0.2144, 0.8461], ["Ta", 0.9615, 0.9624, 0.9238], ["O", 0.0544, 0.679, 0.8489], ["O", 0.3326, 0.5835, 0.5243], ["O", 0.8314, 0.5818, 0.7158], ["O", 0.7424, 0.6413, 0.9102], ["O", 0.0821, 0.699, 0.7171], ["O", 0.4887, 0.1449, 0.5753], ["O", 0.3751, 0.3936, 0.9697], ["Zr", 0.3544, 0.4619, 0.9044], ["O", 0.5115, 0.454, 0.6842], ["Ta", 0.1993, 0.1065, 0.9283], ["Zr", 0.4298, 0.7159, 0.6394], ["O", 0.1426, 0.191, 0.8818], ["O", 0.2321, 0.5482, 0.8581], ["O", 0.2174, 0.7713, 0.8934], ["Ta", 0.8424, 0.3567, 0.5636], ["O", 0.4603, 0.1319, 0.8424], ["Zr", 0.0413, 0.6024, 0.5834], ["Zr", 0.8305, 0.9479, 0.6685], ["O", 0.6891, 0.4289, 0.7707], ["O", 0.9094, 0.9602, 0.612], ["O", 0.9678, 0.5938, 0.6472], ["Zr", 0.7433, 0.2746, 0.8069], ["O", 0.2657, 0.9603, 0.9483], ["O", 0.8718, 0.4142, 0.5018], ["Ta", 0.2109, 0.0931, 0.7689], ["O", 0.4333, 0.8145, 0.821], ["O", 0.1966, 0.9612, 0.7318], ["Zr", 0.7481, 0.0094, 0.8596], ["O", 0.591, 0.6407, 0.9769], ["O", 0.2412, 0.4254, 0.6924], ["O", 0.6985, 0.3116, 0.5382], ["O", 0.61, 0.6371, 0.6383], ["O", 0.7967, 0.3189, 0.8727], ["Ta", 0.8733, 0.8605, 0.5658], ["Zr", 0.114, 0.8527, 0.8449], ["Zr", 0.3158, 0.4523, 0.5661], ["O", 0.2, 0.4767, 0.934], ["O", 0.4148, 0.9623, 0.8858], ["O", 0.0126, 0.3741, 0.693], ["O", 0.9123, 0.2749, 0.7999], ["O", 0.1106, 0.9782, 0.8927], ["O", 0.0516, 0.7887, 0.5845], ["O", 0.5927, 0.9515, 0.8321], ["Zr", 0.1303, 0.6199, 0.9094], ["O", 0.95, 0.8515, 0.875], ["O", 0.5001, 0.7995, 0.5887], ["O", 0.0631, 0.5257, 0.7728], ["O", 0.1837, 0.5271, 0.5961], ["O", 0.7392, 0.4756, 0.6049], ["O", 0.6694, 0.9984, 0.6912], ["O", 0.9602, 0.9412, 0.5244], ["Zr", 0.8704, 0.6949, 0.8695], ["O", 0.0496, 0.23, 0.6345], ["Zr", 0.5269, 0.2796, 0.5328], ["O", 0.3751, 0.3594, 0.8509], ["O", 0.0191, 0.0846, 0.9564], ["Ta", 0.1584, 0.2883, 0.6745], ["O", 0.3528, 0.1622, 0.9235], ["O", 0.3734, 0.638, 0.6966], ["O", 0.7158, 0.8988, 0.588], ["O", 0.8159, 0.268, 0.6178], ["Zr", 0.3691, 0.8167, 0.9192], ["O", 0.4615, 0.9921, 0.7571], ["O", 0.5853, 0.1643, 0.4897], ["O", 0.5523, 0.0078, 0.9572], ["O", 0.2825, 0.8064, 0.6268], ["O", 0.9565, 0.4592, 0.5784], ["O", 0.0152, 0.3607, 0.8701], ["Zr", 0.9979, 0.5512, 0.7098], ["Zr", 0.6027, 0.333, 0.7187], ["O", 0.5453, 0.2382, 0.9493], ["O", 0.79, 0.7846, 0.6675], ["O", 0.0898, 0.1376, 0.8012], ["Ta", 0.518, 0.9702, 0.6995], ["O", 0.5914, 0.2244, 0.7688], ["O", 0.248, 0.8301, 0.5322], ["O", 0.7464, 0.4191, 0.9465], ["O", 0.5807, 0.699, 0.5118], ["O", 0.5299, 0.4789, 0.5434], ["O", 0.4246, 0.0454, 0.6593], ["O", 0.0169, 0.8897, 0.7917], ["Ta", 0.4289, 0.9784, 0.8181], ["O", 0.3987, 0.8116, 0.9835], ["O", 0.1682, 0.0276, 0.5898], ["O", 0.3988, 0.6288, 0.917], ["O", 0.6362, 0.7288, 0.7729], ["O", 0.7972, 0.9734, 0.929], ["O", 0.5271, 0.9501, 0.5184], ["O", 0.9658, 0.9065, 0.7056], ["Ta", 0.5827, 0.6267, 0.911], ["O", 0.8392, 0.6054, 0.8173], ["O", 0.1203, 0.116, 0.5043], ["O", 0.7622, 0.8273, 0.5178], ["Ta", 0.1762, 0.6015, 0.803], ["O", 0.8799, 0.1168, 0.688], ["O", 0.9773, 0.8421, 0.9631], ["Ta", 0.8879, 0.2619, 0.67], ["O", 0.9149, 0.0946, 0.8734], ["Ta", 0.4403, 0.1915, 0.6291], ["O", 0.4074, 0.5645, 0.6099], ["O", 0.0652, 0.598, 0.5138], ["Zr", 0.9077, 0.4112, 0.9157], ["O", 0.5918, 0.621, 0.8465], ["Ta", 0.4564, 0.2797, 0.8089], ["Ta", 0.6048, 0.8395, 0.5475], ["O", 0.4518, 0.3456, 0.6002], ["Zr", 0.7917, 0.6379, 0.6388], ["O", 0.3761, 0.3358, 0.513], ["Ta", 0.5935, 0.7771, 0.8287], ["O", 0.7692, 0.326, 0.7024], ["O", 0.7574, 0.1075, 0.8106], ["O", 0.9591, 0.5797, 0.9139], ["O", 0.5429, 0.7828, 0.8993], ["O", 0.9394, 0.2319, 0.5513], ["Zr", 0.7357, 0.5885, 0.7698], ["O", 0.9646, 0.32, 0.9615], ["O", 0.3006, 0.5458, 0.7709], ["O", 0.335, 0.1881, 0.7779], ["O", 0.1907, 0.7593, 0.7912], ["O", 0.1798, 0.1913, 0.9795], ["O", 0.4997, 0.8234, 0.6866], ["Ta", 0.4974, 0.0927, 0.9122], ["O", 0.1329, 0.658, 0.9755], ["O", 0.8576, 0.6994, 0.5825], ["Ta", 0.0806, 0.8488, 0.7388], ["O", 0.746, 0.8206, 0.8503], ["O", 0.1961, 0.3062, 0.5565], ["O", 0.5925, 0.3214, 0.8423], ["O", 0.5392, 0.4638, 0.9093], ["O", 0.2851, 0.2349, 0.6421], ["Ta", 0.3694, 0.495, 0.7178], ["O", 0.2613, 0.9837, 0.8155], ["O", 0.1607, 0.1881, 0.7188], ["Ta", 0.1897, 0.871, 0.5845]]}, "structure_after_r2scan": {"lattice_angstrom": [[11.771, 0.0, 0.0], [0.0, 11.771, 0.0], [0.0, 0.0, 30.888]], "sites_fractional": [["Al", 0.0248, 0.016, 0.4816], ["In", 0.2417, 0.2497, 0.4791], ["Al", 0.9833, 0.5014, 0.4823], ["In", 0.22, 0.7031, 0.4835], ["Al", 0.5266, 0.0373, 0.4709], ["In", 0.7604, 0.2824, 0.4686], ["Al", 0.4807, 0.5858, 0.5051], ["In", 0.7242, 0.7367, 0.4602], ["As", 0.1106, 0.3829, 0.4332], ["As", 0.374, 0.126, 0.4283], ["As", 0.1097, 0.864, 0.434], ["As", 0.3904, 0.6352, 0.4315], ["As", 0.5987, 0.3906, 0.4309], ["As", 0.8935, 0.1304, 0.4331], ["As", 0.6099, 0.8902, 0.4207], ["As", 0.8834, 0.6193, 0.4268], ["Al", 0.0036, 0.2537, 0.3827], ["In", 0.2434, 0.9897, 0.3834], ["Al", 0.9985, 0.7521, 0.3817], ["In", 0.2554, 0.5026, 0.3843], ["Al", 0.5007, 0.2525, 0.3829], ["In", 0.7615, 0.0104, 0.3804], ["Al", 0.4964, 0.7528, 0.3797], ["In", 0.7428, 0.4927, 0.3806], ["As", 0.1142, 0.125, 0.3335], ["As", 0.3858, 0.375, 0.3335], ["As", 0.1142, 0.625, 0.3335], ["As", 0.3858, 0.875, 0.3335], ["As", 0.6142, 0.125, 0.3335], ["As", 0.8858, 0.375, 0.3335], ["As", 0.6142, 0.625, 0.3335], ["As", 0.8858, 0.875, 0.3335], ["Al", 0.0, 0.0, 0.2858], ["In", 0.25, 0.25, 0.2858], ["Al", 0.0, 0.5, 0.2858], ["In", 0.25, 0.75, 0.2858], ["Al", 0.5, 0.0, 0.2858], ["In", 0.75, 0.25, 0.2858], ["Al", 0.5, 0.5, 0.2858], ["In", 0.75, 0.75, 0.2858], ["As", 0.1142, 0.375, 0.2382], ["As", 0.3858, 0.125, 0.2382], ["As", 0.1142, 0.875, 0.2382], ["As", 0.3858, 0.625, 0.2382], ["As", 0.6142, 0.375, 0.2382], ["As", 0.8858, 0.125, 0.2382], ["As", 0.6142, 0.875, 0.2382], ["As", 0.8858, 0.625, 0.2382], ["Al", 0.0, 0.25, 0.1905], ["In", 0.25, 0.0, 0.1905], ["Al", 0.0, 0.75, 0.1905], ["In", 0.25, 0.5, 0.1905], ["Al", 0.5, 0.25, 0.1905], ["In", 0.75, 0.0, 0.1905], ["Al", 0.5, 0.75, 0.1905], ["In", 0.75, 0.5, 0.1905], ["As", 0.1142, 0.125, 0.1429], ["As", 0.3858, 0.375, 0.1429], ["As", 0.1142, 0.625, 0.1429], ["As", 0.3858, 0.875, 0.1429], ["As", 0.6142, 0.125, 0.1429], ["As", 0.8858, 0.375, 0.1429], ["As", 0.6142, 0.625, 0.1429], ["As", 0.8858, 0.875, 0.1429], ["Al", 0.9956, 0.0025, 0.0937], ["In", 0.253, 0.2471, 0.0938], ["Al", 0.0016, 0.4966, 0.094], ["In", 0.2545, 0.7432, 0.0978], ["Al", 0.5068, 0.0007, 0.0949], ["In", 0.754, 0.2448, 0.0922], ["Al", 0.501, 0.4954, 0.0969], ["In", 0.7594, 0.7441, 0.095], ["As", 0.1046, 0.3617, 0.0479], ["As", 0.4044, 0.1326, 0.0445], ["As", 0.1245, 0.8757, 0.0516], ["As", 0.3775, 0.6065, 0.0506], ["As", 0.6068, 0.3735, 0.0461], ["As", 0.8809, 0.1179, 0.0391], ["As", 0.6173, 0.8647, 0.0484], ["As", 0.895, 0.6261, 0.0417], ["Al", 0.036, 0.2134, 0.9896], ["In", 0.3037, 0.9548, 0.0125], ["Al", 0.0384, 0.7469, 0.9994], ["In", 0.2396, 0.4845, 0.0011], ["Al", 0.4701, 0.2915, 0.9912], ["In", 0.721, 0.9938, 0.9906], ["Al", 0.5041, 0.7231, 0.0082], ["In", 0.7283, 0.5169, 0.002], ["O", 0.6541, 0.1333, 0.8895], ["Zr", 0.5698, 0.4879, 0.61], ["Zr", 0.0972, 0.1791, 0.567], ["O", 0.5742, 0.2441, 0.6628], ["O", 0.4526, 0.3818, 0.7563], ["Zr", 0.654, 0.324, 0.9034], ["Ta", 0.0086, 0.2149, 0.8451], ["Ta", 0.967, 0.962, 0.923], ["O", 0.0625, 0.6812, 0.8471], ["O", 0.3349, 0.5805, 0.5227], ["O", 0.8383, 0.5823, 0.7153], ["O", 0.7503, 0.6411, 0.9086], ["O", 0.0985, 0.692, 0.7151], ["O", 0.497, 0.1466, 0.574], ["O", 0.3819, 0.3933, 0.9678], ["Zr", 0.3608, 0.4612, 0.9032], ["O", 0.5164, 0.4577, 0.6835], ["Ta", 0.2049, 0.1072, 0.9274], ["Zr", 0.4348, 0.718, 0.6386], ["O", 0.149, 0.192, 0.8805], ["O", 0.2371, 0.5456, 0.8573], ["O", 0.2268, 0.7725, 0.8907], ["Ta", 0.8445, 0.3574, 0.5657], ["O", 0.4665, 0.1324, 0.8414], ["Zr", 0.0463, 0.604, 0.5824], ["Zr", 0.8454, 0.9469, 0.6707], ["O", 0.689, 0.4359, 0.7687], ["O", 0.9097, 0.9594, 0.6122], ["O", 0.972, 0.5901, 0.6464], ["Zr", 0.753, 0.2757, 0.8026], ["O", 0.2727, 0.9615, 0.9466], ["O", 0.8736, 0.411, 0.5017], ["Ta", 0.2175, 0.0912, 0.7675], ["O", 0.4407, 0.8147, 0.8205], ["O", 0.2098, 0.9587, 0.7298], ["Zr", 0.7545, 0.0116, 0.8581], ["O", 0.5961, 0.6384, 0.975], ["O", 0.2466, 0.4305, 0.6901], ["O", 0.703, 0.3102, 0.5391], ["O", 0.6153, 0.6371, 0.6368], ["O", 0.8035, 0.3207, 0.8696], ["Ta", 0.8723, 0.8611, 0.5653], ["Zr", 0.1226, 0.8559, 0.8439], ["Zr", 0.3193, 0.4523, 0.5648], ["O", 0.2063, 0.4781, 0.9331], ["O", 0.4222, 0.9625, 0.8848], ["O", 0.0212, 0.3728, 0.6941], ["O", 0.9212, 0.2714, 0.7975], ["O", 0.1163, 0.9797, 0.8916], ["O", 0.0575, 0.7887, 0.5833], ["O", 0.5993, 0.953, 0.8318], ["Zr", 0.1375, 0.6218, 0.9089], ["O", 0.9578, 0.8541, 0.8729], ["O", 0.5022, 0.7966, 0.5863], ["O", 0.0674, 0.5245, 0.7729], ["O", 0.1871, 0.526, 0.5951], ["O", 0.7423, 0.4749, 0.6048], ["O", 0.6856, 0.9993, 0.694], ["O", 0.9587, 0.9435, 0.5242], ["Zr", 0.8784, 0.6972, 0.8684], ["O", 0.0617, 0.2315, 0.6345], ["Zr", 0.5309, 0.2807, 0.5308], ["O", 0.3827, 0.3607, 0.8487], ["O", 0.0257, 0.0833, 0.9557], ["Ta", 0.1704, 0.2878, 0.6735], ["O", 0.3581, 0.1634, 0.9215], ["O", 0.3811, 0.6415, 0.6964], ["O", 0.7161, 0.9039, 0.5847], ["O", 0.8298, 0.279, 0.6234], ["Zr", 0.3776, 0.8162, 0.9176], ["O", 0.4711, 0.9883, 0.7572], ["O", 0.5862, 0.1649, 0.4882], ["O", 0.5584, 0.0061, 0.9558], ["O", 0.2874, 0.8071, 0.626], ["O", 0.9578, 0.4646, 0.5748], ["O", 0.0215, 0.3628, 0.8673], ["Zr", 0.0058, 0.5501, 0.7088], ["Zr", 0.6077, 0.3361, 0.7181], ["O", 0.5511, 0.2392, 0.9473], ["O", 0.794, 0.7858, 0.667], ["O", 0.0977, 0.1385, 0.8], ["Ta", 0.5338, 0.97, 0.7005], ["O", 0.5952, 0.2242, 0.7663], ["O", 0.2532, 0.8292, 0.5313], ["O", 0.7524, 0.4185, 0.9441], ["O", 0.5825, 0.6985, 0.5094], ["O", 0.5335, 0.4801, 0.542], ["O", 0.4464, 0.0533, 0.661], ["O", 0.0298, 0.89, 0.7891], ["Ta", 0.4345, 0.9782, 0.8177], ["O", 0.4045, 0.8095, 0.9815], ["O", 0.1728, 0.0275, 0.5878], ["O", 0.4066, 0.6282, 0.9145], ["O", 0.6449, 0.7367, 0.7719], ["O", 0.8032, 0.9753, 0.9272], ["O", 0.5264, 0.9501, 0.5165], ["O", 0.9836, 0.894, 0.7035], ["Ta", 0.5908, 0.625, 0.91], ["O", 0.8471, 0.609, 0.8158], ["O", 0.1184, 0.1187, 0.5035], ["O", 0.7645, 0.823, 0.5169], ["Ta", 0.1804, 0.6001, 0.8028], ["O", 0.904, 0.1112, 0.6887], ["O", 0.9786, 0.8401, 0.9614], ["Ta", 0.8995, 0.2604, 0.6754], ["O", 0.9214, 0.0958, 0.8717], ["Ta", 0.4549, 0.1952, 0.6281], ["O", 0.4116, 0.5668, 0.6086], ["O", 0.0688, 0.5985, 0.513], ["Zr", 0.9141, 0.4118, 0.9135], ["O", 0.6025, 0.6219, 0.8446], ["Ta", 0.4638, 0.2781, 0.8077], ["Ta", 0.6053, 0.8401, 0.5453], ["O", 0.4546, 0.3477, 0.5981], ["Zr", 0.7959, 0.639, 0.6393], ["O", 0.3783, 0.3352, 0.5118], ["Ta", 0.6012, 0.7787, 0.8284], ["O", 0.7803, 0.306, 0.7119], ["O", 0.7618, 0.1093, 0.8086], ["O", 0.967, 0.5798, 0.9112], ["O", 0.5514, 0.7814, 0.8979], ["O", 0.9386, 0.2299, 0.554], ["Zr", 0.7407, 0.5938, 0.7692], ["O", 0.9707, 0.3166, 0.9579], ["O", 0.3053, 0.5454, 0.7703], ["O", 0.3434, 0.1814, 0.777], ["O", 0.1997, 0.7574, 0.7895], ["O", 0.1849, 0.1934, 0.978], ["O", 0.5123, 0.8266, 0.6834], ["Ta", 0.5037, 0.0937, 0.9118], ["O", 0.1374, 0.6615, 0.9734], ["O", 0.8612, 0.7008, 0.5827], ["Ta", 0.0993, 0.8423, 0.7381], ["O", 0.7543, 0.823, 0.849], ["O", 0.1985, 0.3055, 0.5559], ["O", 0.6011, 0.3201, 0.8393], ["O", 0.5462, 0.4633, 0.9064], ["O", 0.2992, 0.2347, 0.6432], ["Ta", 0.3737, 0.4979, 0.7169], ["O", 0.267, 0.9808, 0.8147], ["O", 0.1703, 0.1875, 0.718], ["Ta", 0.195, 0.8709, 0.5833]]}, "definitions": "The barrier for holes is the channel's valence edge less the insulator's, and that for electrons is the insulator's conduction edge less the channel's. By our own rule, the glass's valence edge passes over one filled level for every 20 anions, which in oxides usually puts it 0.2 to 0.7 eV under the highest, and with nitrogen can put it further. Its conduction edge passes over up to as many empty levels that are spread over fewer than ten atoms.", "run_times": ["r²SCAN and HSE06 on the channel's crystal in our DFT code (8 atoms): 322 s on 16 vCPUs (Intel Xeon).", "melt, quench and vibrations of the glass with PET-MAD, 6 runs (104 atoms): 978 to 2,252 s each on 4 vCPUs (AMD EPYC, Intel Xeon).", "r²SCAN relaxation of the glass in our DFT code, 6 runs (104 atoms): 138 to 628 s each on 16 vCPUs (AMD EPYC, Intel Xeon).", "levels of the glass in our DFT code, once with HSE06 and twice with dielectric-dependent PBE0, 6 runs (104 atoms): 210 to 450 s each on 16 vCPUs (AMD EPYC).", "melt and quench of the insulator on the channel with PET-MAD, 10 runs (230 atoms): 638 to 1,238 s each on 16 vCPUs (AMD EPYC, Intel Xeon).", "r²SCAN relaxation of the stack in our DFT code, 10 runs (230 atoms): 170 to 600 s each on 16 vCPUs (AMD EPYC, Intel Xeon)."]}